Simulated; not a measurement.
{"formula": "Sc6BiAs3P2", "space_group": "C2/m", "property": "Bader charges", "method": {"name": "r²SCAN, with Bader's analysis of the density", "program": "our DFT code", "known_error": "In our tests on over 100 crystals, our DFT code's and VASP's mean charges of an element differed by 0.01 e in the median, and by about 0.3 e at most, in perchlorates, where our DFT code's match a calculation with all the electrons."}, "notes": ["Sites are numbered by element in the order of the structure's list, and are given only where an element's atoms differ by 0.05 e or more.", "A Bader charge is not an oxidation state: in a salt it's usually smaller, and in an alloy it also counts how the atoms share the space.", "Our own script averages the atoms' charges, and gives any maximum of the density on a bond between two like atoms of a non-metal or metalloid to those atoms.", "Electrons between the atoms, as in an electride, count as an atom's unless the density has a maximum there.", "The values leave out spin–orbit coupling."], "values": {"mean_charges_e": {"Sc": 1.66, "Bi": -1.35, "As": -1.69, "P": -1.79}, "charges_of_unlike_sites_e": {"Sc1": 1.71, "Sc2": 1.67, "Sc3": 1.62}, "mean_basin_volumes_Å3": {"Sc": 11.2, "Bi": 35.0, "As": 30.4, "P": 29.2}}, "structure": {"cell": {"a": 16.956, "b": 3.885, "c": 7.84, "beta": 102.9}, "sites": [["Sc", "4i", 0.1703, 0, 0.58], ["Sc", "4i", 0.1759, 0, 0.0961], ["Sc", "4i", 0.4955, 0, 0.7281], ["Bi", "2a", 0, 0, 0], ["As", "2c", 0, 0, 0.5], ["As", "4i", 0.3363, 0, 0.1683], ["P", "4i", 0.3315, 0, 0.6633]], "relaxed_in": "r²SCAN", "starting_structure": "a calculated one from the Alexandria database"}, "ground_state": {"method": "r²SCAN", "program": "our DFT code", "energy_above_hull_meV_per_atom": 47, "magnetic_order": "none"}, "run_times": {"this_property": ["Our DFT code, r²SCAN single point with Bader charges (12 atoms, 405 k-points): 26 s on 16 vCPUs (AMD EPYC)."]}}